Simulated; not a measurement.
{"material": "amorphous B₀.₆Sc₀.₄O₁.₅ on monolayer WSe₂", "family": "amorphous insulators on monolayer channels", "design": {"channel": "WSe2", "host": "B", "guest": "Sc", "share": 0.4, "nitrogen": 0}, "what": "one periodic stack of amorphous B₀.₆Sc₀.₄O₁.₅ and monolayer WSe₂, with two interfaces", "formula": "Sc23W12B35H8O91Se24", "method": "A stack is periodic, with one perfect trigonal prismatic sheet of 12 formula units between the two faces of a film of the insulator. The film was melted and quenched alone by the learned potential PET-MAD, with every mass set to 25 u, and four hydrogens on each face, which extra anions balance (two H₂O in an oxide). Restraints kept it within 21 Å, the anions apart, and each hydrogen on an anion near its face. That potential, with D3's dispersion, laid the sheet on the film and set the stack's height. Then r²SCAN+rVV10 relaxed its atoms for up to about eight steps at Γ, and r²SCAN at one other k-point lined up the sheet and the film's middle by the potentials at their atoms. The insulator's edges are medians over 6 cells of the glass alone, which PET-MAD quenched and r²SCAN relaxed. They are from PBE0 with 1/ε∞ of exact exchange, in one snapshot of PET-MAD's zero-point and 300 K vibrations. The sheet is cut from the 2H crystal, as r²SCAN+rVV10 relaxes that. Its edges are the free sheet's in HSE06, each moved as spin–orbit coupling moves r²SCAN's. The code is our DFT code, but for the crystal, the spin–orbit shifts and the glass's ε∞, which are VASP's.", "check_against_measurements": {"summary": "This method failed its check, against 20 barriers for holes by photoemission on MoS₂ and WS₂ of one or more layers. A change of insulator was 1.31 eV off (root mean square), where 0.5 was allowed and predicting no change gives 1.28. The values were 1.0 eV off, and the worst, one each of TiO₂ and ZnO, 2.5 eV. Three changes of channel on silica were 0.95 eV off, against 0.57. Six conduction edges by internal photoemission were from 0.4 eV too low to 1.4 eV too high. These figures are from before hydrogen was tethered to the anions in the melt. The channel's gap, which the barrier for electrons subtracts, is unchecked, as are the density, the permittivity and the bonds.", "properties": {}}, "caveats": ["The barriers rest on the dipoles of the film's faces, which the potential and the assumed amount of hydrogen set, and the standard errors leave that out. The potential feels no long-range field, and nothing keeps a film unpolarised. So a stack's barriers are for the film's middle, between faces whose own can differ by 2 eV. An insulator that is grown on a sheet may meet it quite differently, and its screening of the sheet's gap isn't included.", "A stack has a gap if r²SCAN gives it over 0.3 eV at its one k-point. The others are averaged in, and the mean is unsound if they are the majority.", "By our own rule, a cell is partly crystallised if its cations' strongest Bragg peak is over half a perfect crystal's. Glassy ones have 0.15 to 0.4 of it, and some lie between.", "The hybrid's gaps of these glasses can miss those of real films by about 2 eV either way. Silica's is 9.9 eV against a measured 8.9 (Afanas'ev and Stesmans, 2000).", "The quick quench leaves defects in some films, such as molecules of water, or silicon with under four anions."], "this_stack": {"electron_barrier_ev": 2.264, "hole_barrier_ev": 3.737, "r2scan_gap_at_one_k_point_ev": 2.306}, "mean_of_all_stacks": {"electron_barrier_ev": 2.166, "hole_barrier_ev": 3.831, "percent_with_a_gap": 100.0}, "partly_crystallised": false, "strongest_bragg_peak_of_the_cations": 0.266, "closest_pair_across_without_hydrogen": {"atoms": "Se–O", "angstrom": 3.03}, "hydrogens_on_no_anion": 0, "quench_ps": 15.0, "structure_from_learned_potential": {"lattice_angstrom": [[11.424, 0.0, 0.0], [-5.712, 9.894, 0.0], [0.0, 0.0, 24.978]], "sites_fractional": [["W", 0.1679, 0.6684, 0.0579], ["Se", 0.8362, 0.336, 0.9901], ["Se", 0.8373, 0.3369, 0.1226], ["W", 0.334, 0.0028, 0.0575], ["Se", 0.0033, 0.67, 0.9906], ["Se", 0.0015, 0.6686, 0.1243], ["W", 0.1685, 0.1684, 0.0574], ["Se", 0.8359, 0.8356, 0.9908], ["Se", 0.8359, 0.8362, 0.1245], ["W", 0.3359, 0.5021, 0.0576], ["Se", 0.0023, 0.1683, 0.9905], ["Se", 0.0024, 0.1695, 0.1239], ["W", 0.5035, 0.8358, 0.0579], ["Se", 0.1699, 0.5029, 0.9911], ["Se", 0.1688, 0.5016, 0.124], ["W", 0.5021, 0.3362, 0.0569], ["Se", 0.168, 0.0015, 0.9908], ["Se", 0.1681, 0.0023, 0.1244], ["W", 0.67, 0.6693, 0.0578], ["Se", 0.3351, 0.3356, 0.9907], ["Se", 0.3356, 0.3355, 0.1238], ["W", 0.8361, 0.0022, 0.0574], ["Se", 0.5034, 0.6688, 0.9915], ["Se", 0.5024, 0.6687, 0.1243], ["W", 0.6697, 0.1696, 0.0568], ["Se", 0.3358, 0.8366, 0.9925], ["Se", 0.3355, 0.8359, 0.124], ["W", 0.8363, 0.5032, 0.0568], ["Se", 0.5017, 0.1686, 0.9905], ["Se", 0.5013, 0.1692, 0.1226], ["W", 0.0018, 0.8356, 0.0576], ["Se", 0.6692, 0.5031, 0.9905], ["Se", 0.6692, 0.5015, 0.1239], ["W", 0.0028, 0.3356, 0.0569], ["Se", 0.6691, 0.0017, 0.9908], ["Se", 0.6697, 0.0036, 0.1239], ["Sc", 0.8353, 0.0386, 0.7653], ["O", 0.3011, 0.4544, 0.2914], ["B", 0.894, 0.8016, 0.8151], ["B", 0.2937, 0.8024, 0.7176], ["O", 0.8795, 0.3228, 0.4896], ["O", 0.3836, 0.595, 0.7145], ["O", 0.4282, 0.6662, 0.8055], ["Sc", 0.84, 0.2384, 0.6239], ["O", 0.1881, 0.5014, 0.4771], ["O", 0.4283, 0.0146, 0.7895], ["O", 0.1945, 0.2156, 0.6546], ["B", 0.9218, 0.4779, 0.2978], ["O", 0.9245, 0.2269, 0.8009], ["B", 0.4249, 0.0631, 0.7368], ["O", 0.5277, 0.5714, 0.3325], ["O", 0.6886, 0.4223, 0.5076], ["O", 0.6392, 0.0294, 0.7742], ["B", 0.0769, 0.7009, 0.3351], ["O", 0.9522, 0.7254, 0.5224], ["B", 0.7043, 0.4128, 0.4479], ["O", 0.883, 0.9114, 0.8013], ["O", 0.3955, 0.2751, 0.3548], ["O", 0.4545, 0.8884, 0.6054], ["B", 0.5112, 0.9669, 0.8004], ["O", 0.2611, 0.3558, 0.4376], ["O", 0.2089, 0.8018, 0.3306], ["B", 0.1368, 0.2256, 0.4243], ["Sc", 0.1062, 0.3464, 0.3009], ["O", 0.3484, 0.6814, 0.889], ["B", 0.6551, 0.1109, 0.7292], ["O", 0.2846, 0.6022, 0.5629], ["O", 0.9345, 0.1314, 0.5587], ["O", 0.3855, 0.8966, 0.3961], ["O", 0.6931, 0.2779, 0.4366], ["O", 0.7459, 0.8939, 0.292], ["O", 0.6168, 0.4953, 0.5887], ["O", 0.4252, 0.1395, 0.472], ["B", 0.8181, 0.5701, 0.7618], ["Sc", 0.8814, 0.0031, 0.4821], ["O", 0.9021, 0.5224, 0.7839], ["O", 0.0302, 0.6078, 0.295], ["O", 0.8688, 0.5816, 0.6038], ["O", 0.4153, 0.8048, 0.7368], ["B", 0.0683, 0.1269, 0.331], ["B", 0.0207, 0.8354, 0.4875], ["B", 0.1616, 0.033, 0.3901], ["O", 0.5713, 0.8428, 0.3486], ["B", 0.7772, 0.2388, 0.4576], ["O", 0.1023, 0.631, 0.5211], ["O", 0.1876, 0.7606, 0.7571], ["B", 0.5586, 0.6359, 0.4739], ["O", 0.4196, 0.5668, 0.4716], ["O", 0.6318, 0.0245, 0.2834], ["B", 0.1109, 0.8142, 0.7393], ["O", 0.7106, 0.3033, 0.5941], ["O", 0.2295, 0.3633, 0.5522], ["B", 0.402, 0.2754, 0.7182], ["B", 0.9177, 0.0198, 0.5867], ["O", 0.025, 0.0929, 0.7258], ["O", 0.8561, 0.9016, 0.5573], ["B", 0.2867, 0.4728, 0.4621], ["O", 0.0984, 0.2313, 0.3681], ["Sc", 0.4014, 0.2802, 0.4405], ["B", 0.067, 0.2912, 0.8014], ["Sc", 0.3141, 0.9398, 0.6214], ["Sc", 0.5401, 0.2128, 0.5404], ["O", 0.69, 0.0559, 0.597], ["Sc", 0.4337, 0.7462, 0.4114], ["O", 0.7271, 0.4958, 0.7259], ["O", 0.5994, 0.7598, 0.6341], ["O", 0.3381, 0.0952, 0.2886], ["O", 0.561, 0.2533, 0.3118], ["Sc", 0.8844, 0.4721, 0.5395], ["O", 0.3398, 0.5895, 0.367], ["O", 0.616, 0.7471, 0.4416], ["B", 0.3911, 0.5384, 0.3291], ["B", 0.0532, 0.1569, 0.6709], ["B", 0.6422, 0.9264, 0.3067], ["B", 0.0983, 0.7506, 0.5365], ["O", 0.9699, 0.8959, 0.459], ["O", 0.3701, 0.152, 0.741], ["O", 0.1247, 0.4051, 0.7666], ["O", 0.8216, 0.9758, 0.4004], ["O", 0.8368, 0.6971, 0.7767], ["B", 0.7062, 0.7989, 0.6661], ["O", 0.945, 0.3732, 0.2853], ["B", 0.4241, 0.7465, 0.8454], ["O", 0.0254, 0.7565, 0.6952], ["O", 0.795, 0.7509, 0.6541], ["B", 0.4253, 0.2028, 0.3194], ["O", 0.7478, 0.8846, 0.7095], ["Sc", 0.7859, 0.695, 0.5776], ["O", 0.0389, 0.1518, 0.2819], ["O", 0.8149, 0.1651, 0.3591], ["O", 0.7579, 0.1065, 0.45], ["B", 0.5895, 0.4674, 0.533], ["B", 0.2793, 0.4824, 0.5783], ["B", 0.2298, 0.6293, 0.5103], ["O", 0.2443, 0.7213, 0.6681], ["O", 0.779, 0.6455, 0.3697], ["O", 0.4762, 0.3302, 0.6727], ["O", 0.3394, 0.4893, 0.6266], ["O", 0.525, 0.0261, 0.5297], ["O", 0.1336, 0.2403, 0.8258], ["O", 0.9598, 0.7916, 0.8584], ["O", 0.3289, 0.7473, 0.4829], ["O", 0.5961, 0.4166, 0.4207], ["Sc", 0.1905, 0.1215, 0.7877], ["O", 0.2307, 0.9657, 0.3967], ["O", 0.3349, 0.946, 0.7012], ["O", 0.1046, 0.9212, 0.759], ["Sc", 0.612, 0.4483, 0.3425], ["O", 0.1846, 0.0453, 0.8594], ["O", 0.5588, 0.1339, 0.7111], ["B", 0.8707, 0.6176, 0.3943], ["Sc", 0.9392, 0.357, 0.7376], ["O", 0.8378, 0.523, 0.4333], ["O", 0.1399, 0.7955, 0.5887], ["O", 0.3324, 0.3245, 0.7461], ["O", 0.0239, 0.2688, 0.6716], ["O", 0.9869, 0.4024, 0.5807], ["Sc", 0.7096, 0.7795, 0.3672], ["Sc", 0.0424, 0.3151, 0.5238], ["Sc", 0.3533, 0.2957, 0.6053], ["O", 0.1557, 0.8641, 0.4953], ["O", 0.4583, 0.3547, 0.5238], ["O", 0.6768, 0.2182, 0.2219], ["B", 0.5652, 0.9899, 0.5777], ["O", 0.4947, 0.8848, 0.8432], ["O", 0.0869, 0.0199, 0.3449], ["O", 0.0317, 0.1894, 0.4611], ["Sc", 0.7005, 0.4298, 0.6505], ["O", 0.7953, 0.4439, 0.3137], ["O", 0.1902, 0.1319, 0.4269], ["O", 0.3788, 0.1286, 0.5916], ["B", 0.7967, 0.0821, 0.3993], ["O", 0.6305, 0.6028, 0.5079], ["Sc", 0.0384, 0.6241, 0.6458], ["Sc", 0.3596, 0.9466, 0.4737], ["O", 0.9664, 0.0307, 0.6375], ["O", 0.904, 0.4359, 0.6754], ["Sc", 0.7267, 0.2259, 0.3073], ["Sc", 0.9341, 0.8788, 0.7111], ["Sc", 0.2393, 0.397, 0.7023], ["O", 0.0062, 0.693, 0.3802], ["B", 0.2761, 0.8885, 0.3712], ["B", 0.4093, 0.6857, 0.7534], ["O", 0.7818, 0.1678, 0.7082], ["Sc", 0.4079, 0.7003, 0.6401], ["H", 0.244, 0.0672, 0.2931], ["H", 0.6401, 0.1202, 0.2212], ["H", 0.598, 0.2287, 0.2211], ["H", 0.8256, 0.9677, 0.2757], ["H", 0.9688, 0.586, 0.8087], ["H", 0.3448, 0.745, 0.9133], ["H", 0.0385, 0.8825, 0.8666], ["H", 0.1731, 0.103, 0.8844]]}, "structure_after_r2scan": {"lattice_angstrom": [[11.424, 0.0, 0.0], [-5.712, 9.894, 0.0], [0.0, 0.0, 24.978]], "sites_fractional": [["W", 0.1657, 0.6879, 0.0586], ["Se", 0.8336, 0.3556, 0.9907], ["Se", 0.8343, 0.3568, 0.1239], ["W", 0.3319, 0.0225, 0.0584], ["Se", 0.0007, 0.6895, 0.9911], ["Se", 0.9991, 0.6881, 0.1252], ["W", 0.1663, 0.1888, 0.0584], ["Se", 0.8333, 0.8553, 0.9913], ["Se", 0.8332, 0.8557, 0.1253], ["W", 0.3331, 0.5222, 0.0583], ["Se", 0.9999, 0.1884, 0.9911], ["Se", 0.9996, 0.189, 0.1252], ["W", 0.5001, 0.855, 0.0583], ["Se", 0.1662, 0.5217, 0.9914], ["Se", 0.1661, 0.5213, 0.1254], ["W", 0.4995, 0.3564, 0.0577], ["Se", 0.1656, 0.022, 0.9917], ["Se", 0.1659, 0.0222, 0.1255], ["W", 0.6667, 0.689, 0.0584], ["Se", 0.3323, 0.3555, 0.991], ["Se", 0.3332, 0.3557, 0.1251], ["W", 0.8334, 0.0221, 0.0581], ["Se", 0.5006, 0.6885, 0.9915], ["Se", 0.4998, 0.6887, 0.1254], ["W", 0.6667, 0.1891, 0.0577], ["Se", 0.3326, 0.8563, 0.9926], ["Se", 0.3331, 0.8556, 0.1252], ["W", 0.8336, 0.5228, 0.0576], ["Se", 0.499, 0.1888, 0.991], ["Se", 0.4989, 0.1898, 0.1238], ["W", 0.9997, 0.8553, 0.0584], ["Se", 0.6666, 0.523, 0.991], ["Se", 0.6668, 0.5218, 0.1249], ["W", 0.0002, 0.3554, 0.0579], ["Se", 0.6665, 0.0217, 0.9911], ["Se", 0.6665, 0.022, 0.1244], ["Sc", 0.8391, 0.0371, 0.7646], ["O", 0.3058, 0.4509, 0.2922], ["B", 0.895, 0.7993, 0.8127], ["B", 0.2983, 0.8065, 0.7166], ["O", 0.8814, 0.317, 0.4896], ["O", 0.3647, 0.5855, 0.7147], ["O", 0.4012, 0.6545, 0.8061], ["Sc", 0.849, 0.239, 0.6272], ["O", 0.189, 0.4966, 0.4774], ["O", 0.4319, 0.0127, 0.7892], ["O", 0.199, 0.2045, 0.6534], ["B", 0.9229, 0.4729, 0.2971], ["O", 0.9197, 0.2233, 0.8024], ["B", 0.4294, 0.0645, 0.7371], ["O", 0.5304, 0.5679, 0.3348], ["O", 0.6909, 0.4191, 0.5079], ["O", 0.6424, 0.0272, 0.7734], ["B", 0.0793, 0.6952, 0.3354], ["O", 0.9533, 0.7206, 0.5218], ["B", 0.705, 0.4063, 0.4482], ["O", 0.8868, 0.9115, 0.8011], ["O", 0.3965, 0.2715, 0.3545], ["O", 0.4594, 0.8862, 0.6065], ["B", 0.5147, 0.9644, 0.7998], ["O", 0.2615, 0.3511, 0.4376], ["O", 0.2113, 0.7963, 0.3313], ["B", 0.1378, 0.2213, 0.4235], ["Sc", 0.1103, 0.3433, 0.2995], ["O", 0.3293, 0.6882, 0.8886], ["B", 0.6597, 0.1129, 0.7299], ["O", 0.2835, 0.5965, 0.5635], ["O", 0.9375, 0.1213, 0.5567], ["O", 0.3878, 0.8934, 0.3967], ["O", 0.6916, 0.2704, 0.4385], ["O", 0.7396, 0.8795, 0.291], ["O", 0.6153, 0.4882, 0.5887], ["O", 0.4261, 0.1343, 0.4725], ["B", 0.8178, 0.5701, 0.7629], ["Sc", 0.8814, 0.9964, 0.4806], ["O", 0.9029, 0.5299, 0.7899], ["O", 0.0327, 0.6022, 0.2953], ["O", 0.8697, 0.5762, 0.6042], ["O", 0.4176, 0.8028, 0.7349], ["B", 0.073, 0.1239, 0.33], ["B", 0.0222, 0.8305, 0.4868], ["B", 0.1619, 0.0278, 0.39], ["O", 0.5702, 0.8352, 0.3491], ["B", 0.7776, 0.2321, 0.4582], ["O", 0.1026, 0.6259, 0.5213], ["O", 0.1928, 0.763, 0.7563], ["B", 0.5592, 0.6303, 0.4741], ["O", 0.4205, 0.5598, 0.4726], ["O", 0.6333, 0.0179, 0.2842], ["B", 0.1114, 0.8105, 0.7383], ["O", 0.7145, 0.3026, 0.5957], ["O", 0.2313, 0.3587, 0.5518], ["B", 0.4028, 0.2743, 0.7182], ["B", 0.9182, 0.0093, 0.5847], ["O", 0.0247, 0.0888, 0.7236], ["O", 0.8507, 0.8907, 0.5557], ["B", 0.2876, 0.4677, 0.4625], ["O", 0.1011, 0.2274, 0.3672], ["Sc", 0.4019, 0.2747, 0.4406], ["B", 0.0613, 0.2859, 0.8001], ["Sc", 0.3172, 0.9366, 0.6207], ["Sc", 0.5453, 0.2089, 0.5405], ["O", 0.6958, 0.0559, 0.5988], ["Sc", 0.4339, 0.7417, 0.4116], ["O", 0.7334, 0.4855, 0.7272], ["O", 0.5958, 0.752, 0.6361], ["O", 0.3443, 0.0863, 0.2914], ["O", 0.5649, 0.2428, 0.3188], ["Sc", 0.8856, 0.466, 0.5399], ["O", 0.3401, 0.5824, 0.3688], ["O", 0.616, 0.7414, 0.4417], ["B", 0.3933, 0.5334, 0.3307], ["B", 0.0561, 0.1471, 0.6672], ["B", 0.6405, 0.9174, 0.3067], ["B", 0.0989, 0.7459, 0.5359], ["O", 0.9725, 0.8914, 0.4578], ["O", 0.3749, 0.1536, 0.7424], ["O", 0.1136, 0.3982, 0.7642], ["O", 0.8207, 0.9693, 0.3995], ["O", 0.8292, 0.6952, 0.7742], ["B", 0.7056, 0.7931, 0.6662], ["O", 0.9463, 0.3678, 0.2856], ["B", 0.4092, 0.743, 0.8451], ["O", 0.0226, 0.7469, 0.6956], ["O", 0.7924, 0.7424, 0.6538], ["B", 0.4289, 0.195, 0.3222], ["O", 0.7522, 0.8839, 0.708], ["Sc", 0.7865, 0.6882, 0.5771], ["O", 0.0474, 0.1504, 0.2806], ["O", 0.8186, 0.1632, 0.3599], ["O", 0.758, 0.0995, 0.4502], ["B", 0.5907, 0.4619, 0.5325], ["B", 0.2795, 0.4769, 0.5786], ["B", 0.2304, 0.6239, 0.5108], ["O", 0.2468, 0.7263, 0.6666], ["O", 0.7804, 0.6392, 0.3699], ["O", 0.4794, 0.3294, 0.6731], ["O", 0.3383, 0.483, 0.6271], ["O", 0.5296, 0.0228, 0.5308], ["O", 0.1307, 0.2356, 0.8226], ["O", 0.9654, 0.7832, 0.8528], ["O", 0.3299, 0.7425, 0.4839], ["O", 0.5968, 0.4102, 0.4211], ["Sc", 0.1904, 0.118, 0.7863], ["O", 0.2322, 0.9615, 0.3969], ["O", 0.3408, 0.9496, 0.7005], ["O", 0.1052, 0.9192, 0.7559], ["Sc", 0.6141, 0.4424, 0.3425], ["O", 0.1838, 0.0351, 0.8562], ["O", 0.5641, 0.1372, 0.7118], ["B", 0.8723, 0.611, 0.394], ["Sc", 0.9281, 0.3677, 0.7466], ["O", 0.8384, 0.5147, 0.4325], ["O", 0.1412, 0.7929, 0.5878], ["O", 0.3299, 0.3223, 0.7442], ["O", 0.0264, 0.2558, 0.6644], ["O", 0.9893, 0.3981, 0.5802], ["Sc", 0.708, 0.7705, 0.3666], ["Sc", 0.0427, 0.3071, 0.5234], ["Sc", 0.358, 0.2929, 0.605], ["O", 0.1569, 0.8591, 0.4948], ["O", 0.4598, 0.3494, 0.5231], ["O", 0.6747, 0.2082, 0.2226], ["B", 0.5709, 0.988, 0.5793], ["O", 0.497, 0.8796, 0.8413], ["O", 0.0885, 0.0152, 0.3445], ["O", 0.0313, 0.1843, 0.4596], ["Sc", 0.6971, 0.4248, 0.6504], ["O", 0.7956, 0.4394, 0.3115], ["O", 0.1909, 0.1272, 0.4266], ["O", 0.3852, 0.1263, 0.5915], ["B", 0.7977, 0.077, 0.3991], ["O", 0.632, 0.5981, 0.5081], ["Sc", 0.0426, 0.6213, 0.6449], ["Sc", 0.3616, 0.9422, 0.4743], ["O", 0.9714, 0.0183, 0.6346], ["O", 0.9201, 0.4353, 0.677], ["Sc", 0.7295, 0.2202, 0.3066], ["Sc", 0.9353, 0.8752, 0.7084], ["Sc", 0.2283, 0.3858, 0.7008], ["O", 0.0076, 0.6864, 0.3803], ["B", 0.2783, 0.8849, 0.3713], ["B", 0.3945, 0.6776, 0.7534], ["O", 0.7881, 0.1754, 0.7102], ["Sc", 0.4057, 0.6957, 0.6412], ["H", 0.2503, 0.0615, 0.2924], ["H", 0.6291, 0.1094, 0.2224], ["H", 0.6064, 0.2308, 0.2129], ["H", 0.8169, 0.9482, 0.2717], ["H", 0.9631, 0.5957, 0.8161], ["H", 0.3338, 0.7584, 0.9116], ["H", 0.0449, 0.8733, 0.8621], ["H", 0.1793, 0.0889, 0.885]]}, "definitions": "The barrier for holes is the channel's valence edge less the insulator's, and that for electrons is the insulator's conduction edge less the channel's. By our own rule, the glass's valence edge passes over one filled level for every 20 anions, which in oxides usually puts it 0.2 to 0.7 eV under the highest, and with nitrogen can put it further. Its conduction edge passes over up to as many empty levels that are spread over fewer than ten atoms.", "run_times": ["r²SCAN and HSE06 on the channel in our DFT code, 2 runs (3 to 12 atoms): 24 to 45 s each on 16 vCPUs (AMD EPYC, Intel Xeon).", "melt, quench and vibrations of the glass with PET-MAD, 6 runs (120 atoms): 2,357 to 3,299 s each on 4 vCPUs (AMD EPYC).", "r²SCAN relaxation of the glass in our DFT code, 6 runs (120 atoms): 150 to 556 s each on 16 vCPUs (AMD EPYC).", "levels of the glass in our DFT code, once with HSE06 and twice with dielectric-dependent PBE0, 6 runs (120 atoms): 279 to 596 s each on 16 vCPUs (AMD EPYC, Intel Xeon).", "melt and quench of the film with PET-MAD, 16 runs (157 atoms): 1,929 to 2,889 s each on 4 vCPUs (AMD EPYC).", "relaxation of the sheet on the film with PET-MAD and D3, 16 runs (193 atoms): 492 to 846 s each on 4 vCPUs (AMD EPYC).", "r²SCAN+rVV10 relaxation of the stack in our DFT code, 16 runs (193 atoms): 77 to 153 s each on 16 vCPUs (AMD EPYC, Intel Xeon)."]}